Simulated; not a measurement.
{"formula": "YbCmV2O8", "space_group": "I-4m2", "property": "relaxed structure and formation energy", "method": {"name": "r²SCAN", "program": "dft", "known_error": "On compounds of Pa to Cm in our tests, with or without rVV10, it missed over 50 measured formation enthalpies by 0.07 to 0.08 eV per atom and 147 volumes by 2.2% on average."}, "notes": ["DFT took every step of the relaxation. No distortion of lower symmetry was looked for, except any that an order of spins or orbitals brings, so the crystal may be unstable against one.", "The values with spin–orbit coupling rest on a further run, with no atom moved and the spins started along c. All the others leave it out. With Pa to Cm we haven't tested the coupling's effect on the formation energy against measurement, and it can differ much between functionals and between programs.", "The hull is built from a list of measured and predicted phases of these elements, in the same method. Most of those were relaxed by a learned potential and then loosely by DFT, which in a few left the potential's cell as it was.", "In our tests the cohesive energies of 22 transition metals missed by 0.4 eV per atom on average, and a compound carries its elements' errors in proportion.", "In our tests the cohesive energies of Th to Cm missed by up to 1 eV per atom.", "The density takes Cm's mass number as 247.", "A label such as V1 counts that element's sites, in the structure's order.", "Our list of phases has no other structure of this formula, so none was compared.", "Nearly all the compounds of Cm from which the hull is built are copies of like elements' compounds, so a missing competing phase is likelier than usual.", "r²SCAN binds trivalent Yb too weakly, by about 0.6 eV for each Yb atom beyond its usual error, and divalent YbCl₂ by 0.4, in our tests against measurement. It also puts Yb's filled 4f levels too high, which narrows the gap of a compound of divalent Yb or closes it.", "Curium has no stable isotope, so this crystal is radioactive.", "Its two gaps alone don't show whether spin–orbit coupling has inverted the bands.", "Beside the open 4f shell of trivalent Ce, Eu or Yb, the gap in r²SCAN usually opens at the 4f levels, and was 4 to 8 times too narrow in our tests on five oxides.", "With spin–orbit coupling a gap in r²SCAN is usually too narrow, unless the bands are inverted, so it needn't be nearer the real one than the gap without.", "r²SCAN can choose the wrong magnetic order, or give one to a crystal that really has none."], "structure": {"cell": {"a": 7.175, "c": 6.316}, "sites": [["Yb", "2a", 0, 0, 0], ["Cm", "2c", 0, 0.5, 0.25], ["V", "2b", 0, 0, 0.5], ["V", "2d", 0, 0.5, 0.75], ["O", "8i", 0.1802, 0, 0.6762], ["O", "8i", 0.313, 0, 0.0817]], "relaxed_in": "r²SCAN", "before_relaxation": {"source": "a guess, made by putting other elements into another crystal's structure, with its cell estimated from like compounds, by learned potentials and a fit to DFT's volumes", "space_group": "I-4m2", "cell": {"a": 7.181, "c": 6.331}, "sites": [["Yb", "2a", 0, 0, 0], ["Cm", "2c", 0, 0.5, 0.25], ["V", "2b", 0, 0, 0.5], ["V", "2d", 0, 0.5, 0.75], ["O", "8i", 0.1817, 0, 0.6744], ["O", "8i", 0.315, 0, 0.0787]]}}, "values": {"formation_energy_eV_per_atom": -3.114, "energy_above_hull_meV_per_atom": 7, "cohesive_energy_eV_per_atom": 6.27, "band_gap_eV": 0.23, "gap_is_direct": false, "least_direct_gap_eV": 0.25, "density_g_per_cm3": 6.64, "volume_Å3_per_atom": 13.55, "magnetic_order": "ferrimagnetic", "kind_of_order_is_decided_in_this_method": true, "net_moment_μB_per_formula_unit": 6.0, "formation_energy_with_spin_orbit_eV_per_atom": -3.12, "band_gap_with_spin_orbit_eV": 0.06, "dimensions_of_bonding": 3, "is_polar": false, "nearest_neighbours_Å": {"V–O": 1.71, "Yb–O": 2.3, "Cm–O": 2.34}, "neighbours": {"Yb": "8 O (4 at 2.30 and 4 at 2.42 Å) [distorted YbO₈ triangular dodecahedron]", "Cm": "8 O (4 at 2.34 and 4 at 2.49 Å)", "V1": "4 O at 1.71 Å [VO₄ tetrahedron, angles 99 to 115°]", "V2": "4 O at 1.71 Å [VO₄ tetrahedron, angles 103 to 113°]", "O1": "1 V at 1.71 Å, 1 Cm at 2.34 Å and 1 Yb at 2.42 Å", "O2": "1 V at 1.71 Å, 1 Yb at 2.30 Å and 1 Cm at 2.49 Å"}, "shortest_distances_of_other_pairs_Å": {"Yb–V": 3.16, "Cm–V": 3.16, "Yb–Cm": 3.92, "V–V": 3.92}, "lowest_mixture_of_other_formulas": [{"formula": "Yb3CmV4O16", "space_group": "C222", "share_of_atoms": 0.667, "formation_energy_eV_per_atom": -3.094, "structure_is_by_analogy": true}, {"formula": "CmVO4", "space_group": "I4_1/amd", "share_of_atoms": 0.333, "formation_energy_eV_per_atom": -3.172, "structure_is_by_analogy": true}], "energy_above_that_mixture_meV_per_atom": 7}, "notes_on_the_results": {"notes": ["Through its 8 O, Yb shares edges with 4 Cm and 2 V, and corners with 4 V. Through its 8 O, Cm shares edges with 4 Yb and 2 V, and corners with 4 V. Through its 4 O, V1 shares edges with 2 Yb, and corners with 4 Cm. Through its 4 O, V2 shares edges with 2 Cm, and corners with 4 Yb.", "The formation energy is relative to fcc Yb, antiferromagnetic distorted double hcp Cm, bcc V and O₂ molecules.", "The relaxed crystal is itself among the listed phases, one built by analogy with a form of CaCeV₂O₈.", "The band gap is indirect, from the zone-boundary point k = (0.5, 0.5, 0) to a point near k = (0, 0, 0.33). Both edges of the gap belong to the majority spin. The least direct gap within one spin lies at the zone-boundary point k = (0.5, 0.5, 0). Here k is in the reciprocal axes of the conventional cell.", "A run with spin–orbit coupling can settle in several states, so it was started both afresh and from the saved density of a run without the coupling. The start from the density gives the values with the coupling, since it ended 31 meV per Yb atom below the fresh start, which had no gap, or one under 0.05 eV. These starts can't rule out a still lower state. Each run that read the density was on the DFT code, and its time includes a repeat of the run that saved it."]}, "run_times": {"relaxation_and_ground_state": ["r²SCAN single point, 17 runs (12 atoms, spin-polarised): from 65 s (4×4×4 k-mesh) to 6.5 min (192 k-points, light settings) on 4 vCPUs (Intel Xeon), summing to 53 min.", "r²SCAN single point, 13 runs (spin-polarised): from 43 s (24 atoms, 108 k-points, light settings) to 8.8 min (48 atoms, 4×4×4 k-mesh, light settings) on 16 vCPUs, summing to 35 min.", "r²SCAN relaxation, 8 runs (spin-polarised): from 2.1 min (12 atoms, 256 k-points, 6 steps) to 19 min (48 atoms, 3×3×3 k-mesh, 5 steps) on 16 vCPUs, summing to 70 min.", "r²SCAN relaxation, 2 runs (48 atoms, spin-polarised): 51 min (3×3×3 k-mesh, 7 steps) and 97 min (4×4×4 k-mesh, 6 steps) on 32 vCPUs (Intel Xeon).", "r²SCAN relaxation, with its SCF unconverged, 3 runs (spin-polarised): from 6.7 min (24 atoms, 75 k-points) to 26 min (48 atoms, 4×4×4 k-mesh) on 16 vCPUs, summing to 40 min.", "r²SCAN single point with band energies, 3 runs (12 atoms, 240 k-points, spin-polarised): from 85 s (bands at 150 k-points) to 1.7 min (bands at 33 k-points) on 16 vCPUs (Intel Xeon), summing to 4.7 min.", "r²SCAN single point with band energies (12 atoms, 72 k-points, bands at 16 k-points, spin-polarised): 2.8 min on 4 vCPUs (Intel Xeon).", "r²SCAN+SOC single point with band energies (12 atoms, 72 k-points, bands at 16 k-points): 6.1 min on 16 vCPUs (Intel Xeon).", "r²SCAN+SOC single point with band energies, 2 runs (12 atoms, 72 k-points): 14 min (bands at 16 k-points) and 19 min (with a search for the band edges over many further k-points) on 4 vCPUs (Intel Xeon).", "Together these used 127 vCPU-hours."]}}